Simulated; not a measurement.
{"formula": "CsCuCo2Cl6", "space_group": "C2/c", "property": "Bader charges", "method": {"name": "r²SCAN+U+rVV10 (U = 2.3 eV on Co), with Bader's analysis of the density", "program": "our DFT code", "known_error": "In our tests on over 100 crystals, our DFT code's and VASP's mean charges of an element differed by 0.01 e in the median, and by about 0.3 e at most, in perchlorates, where our DFT code's match a calculation with all the electrons."}, "notes": ["A Bader charge is not an oxidation state: in a salt it's usually smaller, and in an alloy it also counts how the atoms share the space.", "Our own script averages the atoms' charges, and gives any maximum of the density on a bond between two like atoms of a non-metal or metalloid to those atoms.", "The remaining notes are on the crystal's structure and ground state.", "r²SCAN binds monovalent Cu in halides too weakly against divalent Cu and the metal, by 0.3 to 0.5 eV for each Cu atom in our tests against measurement. So it makes the real CuCl, CuBr and CuI unstable, and halides with less Cu too stable.", "In our tests on five chlorides and bromides, the gap in r²SCAN with a U was up to 1.5 eV too narrow.", "r²SCAN+U+rVV10 can choose the wrong magnetic order, or give one to a crystal that really has none."], "caution": "The crystal's structure or ground state is in some doubt; see the notes after the results.", "values": {"mean_charges_e": {"Cs": 0.88, "Cu": 0.68, "Co": 1.23, "Cl": -0.67}, "mean_basin_volumes_Å3": {"Cs": 36.5, "Cu": 14.4, "Co": 12.2, "Cl": 28.9}}, "structure": {"cell": {"a": 9.791, "b": 14.962, "c": 7.149, "beta": 107.86}, "sites": [["Cs", "4e", 0, 0.1774, 0.25], ["Cu", "4e", 0, 0.7042, 0.25], ["Co", "8f", 0.198, 0.4306, 0.1417], ["Cl", "8f", -0.0326, 0.3887, -0.0085], ["Cl", "8f", 0.192, 0.2039, 0.7537], ["Cl", "8f", 0.1937, 0.0184, 0.0848]], "relaxed_in": "r²SCAN+U+rVV10 (U = 2.3 eV on Co)", "starting_structure": "a calculated one from the Alexandria database"}, "ground_state": {"method": "r²SCAN+U+rVV10", "program": "our DFT code", "energy_above_hull_meV_per_atom": 56, "magnetic_order": "antiferromagnetic"}, "notes_on_the_results": {"notes": ["The remaining notes are on the crystal's structure and ground state.", "The crystal's relaxation moved far from the starting structure."]}, "run_times": {"this_property": ["Our DFT code, r²SCAN+U+rVV10 single point with Bader charges (20 atoms, 96 k-points, spin-polarised): 2.1 min on 16 vCPUs (Intel Xeon)."]}}